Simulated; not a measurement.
{"material": "amorphous Hf₉₀Ti₁₀ oxide", "family": "optical oxide films and glasses", "design": {"base": "Hf", "second": "Ti", "second_percent": 10, "third": null, "third_percent": 0, "fourth": null, "fourth_percent": 0}, "nominal_atomic_percent": {"Hf": 30.0, "O": 66.67, "Ti": 3.33}, "method": "The learned potential PET-MAD-S 1.6 cooled 6 melts of about 100 atoms (starting temperature 4200 to 4500 K) at 93 to 99 K/ps, with its pressure corrected to DFT's, to 45% of their starting temperature, and then to 300 K in a few ps. r²SCAN+rVV10 then relaxed each glass's atoms and volume at 0 K. Springs kept the hot anions from pairing. So fast a quench leaves more disorder than a real glass has, and the composition may really crystallise or unmix. VASP then calculated the cells in r²SCAN+rVV10 at one k-point, without spin. A cell counts as relaxed if no force is over 0.15 eV/Å. A learned potential proposes how the ions follow a strain or a field, and directions in which it slides are pinned. That can leave one cell's modulus a fifth too high. The moduli are Voigt's averages, an upper bound. Neighbours are counted within 1.32 times the cation's usual distance to its three nearest anions, and their means are over the cations. The mean bond length averages each kind of bond's median. The formation energy is from the elements' crystals and molecules, whose runs had their own cutoff and k-meshes, with no correction. The electrons' responses are plain r²SCAN's. The spectrum is of independent electrons on a finer mesh, with the empty bands raised by HSE06's shift. Tauc's line is fitted where α is 30,000 to 200,000 per cm, and no gap is given where it ends well below the cells' lowest transitions. The index is at 633 nm, from ε∞ in a finite field, with that spectrum's dispersion.", "check_against_measurements": {"summary": "Against measurements on dense films and bulk glasses of oxides and oxynitrides, this method's mean error, and its root-mean-square error in a change, were: density 1% low and 5% (45 cases); Young's modulus 18% low and 21% (29 cases); index 1% high and 3% (34 cases); dielectric constant κ 3% low and 37% (76 cases); Tauc gap 13% low and 23% (31 cases, and 1 with no value). Over amorphous materials of all sorts, they were 1% high and 2% for 50 bond lengths, and 1% high and 13% for 53 coordination numbers. No formation energy or thermal conductivity was compared.", "properties": {"density": {"bar": "met", "least_change_taken_as_resolved": "12%"}, "Young's modulus": {"bar": "missed, with an error in a change of 21% (23% among films), against a bar of 11% and 64% for predicting no change", "least_change_taken_as_resolved": "26%"}, "refractive index": {"bar": "missed, with an error in a change of 4.1% among films, against a bar of 3.5% and 19% for predicting no change", "least_change_taken_as_resolved": "7%"}, "dielectric constant κ": {"bar": "missed, with an error in a change of 37% (45% among films), against a bar of 15% and 90% for predicting no change", "least_change_taken_as_resolved": "57%"}, "Tauc gap": {"bar": "missed, with an error in a change of 23%, against a bar of 9% and 39% for predicting no change", "least_change_taken_as_resolved": "26%"}, "mean bond length": {"bar": "missed, with an error in a change of 2.7% among films, against a bar of 2% and 22% for predicting no change", "least_change_taken_as_resolved": "4%"}, "mean coordination number": {"bar": "missed, with an error in a change of 13% (15% among films), against a bar of 10% and 69% for predicting no change", "least_change_taken_as_resolved": "17%"}}}, "density_g_per_cm3": {"mean": 8.976, "standard_error": 0.058, "cells": 6}, "youngs_modulus_gpa": {"mean": 148.337, "standard_error": 5.124, "cells": 6}, "refractive_index": {"mean": 2.117, "standard_error": 0.011, "cells": 4}, "static_dielectric_constant": {"mean": 20.447, "standard_error": 1.043, "cells": 4}, "tauc_gap_ev": {"mean": 4.316, "standard_error": 0.151, "cells": 4}, "mean_coordination": {"mean": 6.31, "standard_error": 0.056, "cells": 6}, "mean_bond_length_angstrom": {"mean": 2.086, "standard_error": 0.003, "cells": 6}, "formation_energy_ev_per_atom": {"mean": -3.689, "standard_error": 0.004, "cells": 6}, "reuss_lower_bound_on_youngs_modulus_gpa": 132.107, "neighbours": {"Hf": {"O": {"number": 6.411, "median_distance_angstrom": 2.102}}, "O": {"Hf": {"number": 2.885, "median_distance_angstrom": 2.102}, "Ti": {"number": 0.27, "median_distance_angstrom": 1.919}}, "Ti": {"O": {"number": 5.4, "median_distance_angstrom": 1.919}}}, "spectrum": {"note": "Near and below the gap it includes the defect states that so fast a quench leaves.", "photon_energy_ev": [3.3, 3.8, 4.3, 4.8, 5.3, 5.8, 6.3, 6.8, 7.3], "epsilon_2": [0.0, 0.0, 0.0, 0.059, 0.464, 0.909, 1.428, 2.378, 3.763]}, "notes_on_the_results": {"remarks": ["HSE06's highest filled and lowest empty levels at Γ, which may be a defect's, lie 4.88, 4.81, 4.57, 4.60 eV apart in the cells. It puts the six levels on each side of the gap 1.25 eV further apart, on average, than r²SCAN does.", "Tauc's line is fitted to the cells' mean r²SCAN spectrum of independent electrons, raised by that much, where α is 30,000 to 200,000 cm⁻¹. α first reaches 10,000 cm⁻¹ at 4.90 eV and 100,000 cm⁻¹ at 5.75 eV.", "The cells' own indices are 2.087, 2.142, 2.124, 2.114, and those cells' mean density is 8.947 g/cm³."]}, "run_times": ["melt and quench on the learned potential PET-MAD-S 1.6 (with VASP's single points, to correct its pressure), 6 runs (99 to 102 atoms): 3,977 to 16,218 s each on 4 vCPUs (AMD EPYC, Intel Xeon).", "r²SCAN+rVV10 relaxation in VASP, 6 runs (99 to 102 atoms): 552 to 2,067 s each on 16 vCPUs (AMD EPYC).", "r²SCAN response to a field in VASP, 4 runs (99 to 102 atoms): 1,567 to 1,998 s each on 16 vCPUs (AMD EPYC, Intel Xeon).", "r²SCAN+rVV10 force constants in VASP, 4 runs (99 to 102 atoms): 711 to 2,991 s each on 16 vCPUs (AMD EPYC).", "r²SCAN+rVV10 elastic constants in VASP, 6 runs (99 to 102 atoms): 1,324 to 2,723 s each on 16 vCPUs (AMD EPYC).", "HSE06 levels in VASP, 4 runs (99 to 102 atoms): 252 to 364 s each on 16 vCPUs (AMD EPYC).", "r²SCAN optical spectrum in VASP, 4 runs (99 to 102 atoms): 450 to 856 s each on 16 vCPUs (AMD EPYC, Intel Xeon)."]}